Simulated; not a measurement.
{"formula": "CuZn2WO6", "space_group": "P1", "property": "refractive index and optical absorption", "method": {"name": "r²SCAN by independent particles, moved to HSE06's gap, without excitons, local fields, phonons or spin–orbit coupling", "program": "dft", "known_error": "We have no test on magnets, and in our tests on 54 other crystals with direct gaps over 1.2 eV, it missed the refractive index measured below the gap by 3% on average."}, "notes": ["The onsets share the error of HSE06's gap. In our tests on nine magnetic oxides of copper, HSE06's gap was always wider than the measured one, by 1.4 eV on average.", "The remaining notes are on the crystal's structure and ground state.", "r²SCAN can choose the wrong magnetic order, or give one to a crystal that really has none."], "caution": "Some of these results are doubtful; see the notes after them.", "values": {"refractive_index_at_long_wavelengths": 2.19, "electronic_permittivity": 4.81, "refractive_index_at_589_nm": 2.27, "refractive_index_at_589_nm_by_polarisation": {"at 55° from a": 2.14, "at 9° from b": 2.3, "at 35° from a": 2.37}, "birefringence_at_long_wavelengths": 0.189, "birefringence_at_589_nm": 0.222, "abbe_number": 20, "onset_of_direct_absorption_at_1_per_μm_eV": 3.57, "onset_above_band_gap_eV": 0.11, "onset_of_direct_absorption_at_10_per_μm_eV": 3.59, "direct_absorption_at_589_nm_per_μm": 0, "efficiency_of_an_ideal_solar_cell_0.5_μm_thick_by_direct_absorption_percent": 0.7}, "structure": {"cell": {"a": 4.906, "b": 5.33, "c": 5.353, "alpha": 64.22, "beta": 63.94, "gamma": 89.94}, "sites": [["Cu", "1a", 0, 0, 0], ["Zn", "1a", 0.1927, 0.6836, 0.5421], ["Zn", "1a", 0.7523, 0.1419, 0.5541], ["W", "1a", 0.488, 0.4961, 0.0067], ["O", "1a", 0.145, 0.2356, 0.1328], ["O", "1a", 0.2398, 0.7394, 0.1435], ["O", "1a", 0.4968, 0.3368, 0.3832], ["O", "1a", 0.5476, 0.7462, 0.5903], ["O", "1a", 0.799, 0.3053, 0.8245], ["O", "1a", 0.8809, 0.8141, 0.8162]], "relaxed_in": "r²SCAN", "starting_structure": "a calculated one from the Materials Project"}, "ground_state": {"method": "r²SCAN", "program": "dft", "energy_above_hull_meV_per_atom": 84, "magnetic_order": "antiferromagnetic"}, "notes_on_the_results": {"notes": ["Every transition is moved up by 1.95 eV, which makes the least direct gap 3.57 eV, as in HSE06. The band gap in HSE06 is 3.46 eV, and without phonons nothing is absorbed between the two.", "The transition across r²SCAN's least direct gap is weak: its Kane energy 2|p|²/m is 0.08 eV, as a mean over polarisations. No transition at that point up to 3.0 eV higher has a mean Kane energy of 1 eV. But absorption is strong just above that gap, so the transition across the least direct gap doesn't describe the edge.", "The polarisations' onsets lie close together: their spread, from where one reaches 1 per μm to where all do, is 0.01 eV.", "Up to 11 eV, the mean ε₂, smoothed by 0.1 eV, has peaks of 1.2 at 3.6 eV and 6.1 at 6.4 eV.", "The shift exceeds the gap that it corrects, so the strength of the absorption near the edge is uncertain. Where that absorption is strong, the index is uncertain too, even at long wavelengths. In a magnet one shift for all transitions is crude, and those within an ion's own shell, which colour many such crystals, are missing. If p, d or f levels of W form a band edge, spin–orbit coupling mixes them, which can brighten a weak or forbidden transition, though not one that parity forbids.", "The remaining notes are on the crystal's structure and ground state.", "Without a U, the gap in r²SCAN of a compound with moments on an open d shell can be several times too narrow."]}, "run_times": {"this_property": ["HSE06 single point with band energies (20 atoms, 40 k-points, bands at 7 k-points, spin-polarised): 92 s on 16 vCPUs (AMD EPYC).", "r²SCAN single point with independent-particle optics (20 atoms, 196 k-points, 155 bands, k·p interpolation between the k-points, spin-polarised): 2.5 min on 16 vCPUs (AMD EPYC).", "r²SCAN single point with independent-particle optics (20 atoms, 196 k-points, 1 k-point for the optics, 38 empty bands, spin-polarised): 74 s on 16 vCPUs (AMD EPYC).", "Together these used 84 vCPU-minutes."]}}